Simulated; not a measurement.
{"material": "amorphous As₃₇Te₆₃", "family": "selector and phase-change alloys", "design": {"base": "Te", "second": "As", "second_percent": 37, "third": null, "third_percent": 0, "fourth": null, "fourth_percent": 0}, "nominal_atomic_percent": {"As": 37.0, "Te": 63.0}, "method": "One cell of this glass, which learned potentials quenched from the melt and DFT then relaxed. One cell's values scatter about the glass's. The melts were cooled under a load, which was chosen to bring six trial glasses near their measured densities. So fast a quench leaves more disorder than a real glass has, and the composition may really crystallise or unmix. VASP then calculated the cells in r²SCAN+rVV10 at one k-point, without spin. A cell counts as relaxed if no force is over 0.15 eV/Å. A learned potential proposes how the ions follow a strain or a field, and directions in which it slides are pinned. That can leave one cell's modulus a fifth too high. The moduli are Voigt's averages, an upper bound. Neighbours are counted within 0.4 Å of the sum of their covalent radii but not across four-membered rings, and their means are over the atoms. The mean bond length averages each kind of bond's median. The formation energy is from the elements' crystals and molecules, whose runs had their own cutoff and k-meshes, with no correction. The electrons' responses are plain r²SCAN's. The spectrum is of independent electrons on a finer mesh, with the empty bands raised by HSE06's shift. Tauc's line is fitted where α is 100,000 to 400,000 per cm. The index is at 1550 nm, from that spectrum alone. The index leaves out the defects' absorption, below the Tauc gap or under 0.25 eV in r²SCAN. A nearly gapless cell's index can be a fifth from the others'.", "check_against_measurements": {"summary": "Against measurements on chalcogenide films and glasses, this method's mean error, and its root-mean-square error in a change, were: density 3% low and 4% (32 cases, and 1 with no value); Young's modulus 14% low and 20% (32 cases); index 7% high and 11% (18 cases); dielectric constant κ 4% high and 24% (8 cases, and 2 with no value); Tauc gap 22% low and 29% (27 cases). Over amorphous materials of all sorts, they were 1% high and 2% for 50 bond lengths, and 1% high and 13% for 53 coordination numbers. Between like materials the Tauc gap did no better than predicting no change. There were too few cases to judge dielectric constant κ. No formation energy or thermal conductivity was compared.", "properties": {"density": {"bar": "met", "least_change_taken_as_resolved": "10%"}, "Young's modulus": {"bar": "missed, with an error in a change of 20%, against a bar of 13% and 44% for predicting no change", "least_change_taken_as_resolved": "22%"}, "refractive index": {"bar": "missed, with an error in a change of 11%, against a bar of 3.5% and 22% for predicting no change", "least_change_taken_as_resolved": "13%"}, "mean bond length": {"bar": "missed, with an error in a change of 2.7% among films, against a bar of 2% and 22% for predicting no change", "least_change_taken_as_resolved": "4%"}, "mean coordination number": {"bar": "missed, with an error in a change of 13% (15% among films), against a bar of 10% and 69% for predicting no change", "least_change_taken_as_resolved": "17%"}}, "failed": {"Tauc gap, between like materials": "an error in a change of 29%, against a bar of 9% and 24% for predicting no change"}}, "atoms_in_the_cell": {"As": 36, "Te": 62}, "density_g_per_cm3": 5.407, "youngs_modulus_gpa": 17.726, "mean_coordination": 2.469, "mean_bond_length_angstrom": 2.677, "formation_energy_ev_per_atom": 0.115, "bulk_modulus_gpa": 15.331, "shear_modulus_gpa": 6.78, "failures": [], "structure_from_the_learned_potential": {"cubic_cell_side_angstrom": 14.619, "positions_angstrom": {"As": [[13.788, 5.865, 1.809], [11.395, 13.716, 12.023], [4.625, 8.234, 2.957], [10.719, 4.497, 2.582], [13.821, 12.235, 7.812], [5.653, 4.981, 11.618], [11.61, 5.341, 13.58], [6.432, 11.34, 3.25], [7.268, 2.367, 9.296], [11.465, 6.435, 1.246], [3.014, 6.538, 6.905], [2.097, 3.055, 2.917], [9.1, 9.536, 7.736], [1.003, 7.826, 7.807], [5.535, 3.774, 8.216], [0.12, 6.83, 14.35], [5.252, 9.283, 8.049], [7.085, 2.998, 2.712], [11.909, 9.293, 6.378], [7.092, 3.775, 6.316], [3.957, 8.651, 6.042], [12.631, 5.597, 5.222], [6.96, 13.605, 11.505], [7.76, 12.882, 13.723], [1.757, 9.741, 6.388], [3.589, 2.788, 4.888], [12.463, 0.198, 10.11], [1.859, 7.956, 1.071], [9.576, 10.8, 1.888], [1.3, 2.35, 11.067], [6.644, 5.62, 9.432], [3.573, 4.676, 1.738], [13.363, 5.03, 7.501], [2.916, 0.977, 1.826], [9.305, 14.329, 3.183], [6.972, 1.351, 5.756]], "Te": [[5.805, 13.98, 0.471], [0.99, 13.935, 2.48], [9.046, 12.704, 10.228], [9.772, 1.062, 11.458], [8.238, 9.995, 10.203], [8.854, 11.65, 6.134], [6.496, 0.158, 8.049], [11.404, 9.35, 3.114], [6.804, 10.439, 14.023], [9.7, 1.397, 5.145], [0.918, 3.856, 6.531], [6.138, 11.912, 5.846], [5.302, 11.818, 10.548], [0.008, 6.083, 10.847], [3.365, 8.137, 13.541], [11.868, 14.137, 2.615], [0.108, 12.871, 14.017], [13.334, 0.58, 13.245], [11.233, 12.33, 0.582], [5.385, 4.762, 4.549], [10.16, 6.163, 5.921], [7.187, 7.938, 6.936], [11.807, 2.885, 7.539], [7.721, 6.561, 12.428], [4.776, 0.695, 3.795], [0.094, 13.279, 10.101], [13.815, 7.959, 5.106], [8.424, 1.196, 1.114], [2.514, 4.727, 13.919], [3.858, 10.81, 2.853], [9.368, 9.365, 14.331], [0.568, 10.194, 1.417], [13.577, 3.458, 11.405], [0.333, 1.428, 8.006], [0.219, 0.201, 5.109], [2.931, 13.273, 6.343], [1.796, 8.773, 10.159], [13.004, 9.87, 8.706], [10.445, 4.137, 9.767], [1.835, 6.067, 4.586], [4.615, 7.365, 9.827], [12.372, 11.402, 4.806], [3.806, 12.108, 14.37], [13.192, 9.059, 14.204], [11.579, 13.624, 7.892], [11.27, 2.625, 0.725], [11.837, 7.416, 11.953], [2.426, 1.943, 13.489], [2.437, 11.259, 8.39], [8.301, 5.298, 2.169], [3.095, 0.733, 8.115], [5.434, 3.171, 0.678], [12.718, 1.987, 4.575], [2.427, 4.554, 10.214], [7.18, 8.789, 3.362], [6.127, 2.399, 11.68], [13.964, 3.376, 0.956], [9.201, 4.381, 13.215], [13.92, 11.147, 11.95], [10.662, 6.686, 8.623], [5.566, 7.58, 0.556], [3.285, 13.222, 11.85]]}}, "structure_relaxed_by_dft": {"cubic_cell_side_angstrom": 14.825, "positions_angstrom": {"As": [[13.928, 6.052, 1.835], [11.59, 13.882, 12.207], [4.44, 8.475, 2.982], [10.953, 4.552, 2.574], [13.9, 12.487, 7.936], [5.785, 5.035, 11.664], [11.69, 5.342, 13.795], [6.429, 11.571, 3.236], [7.427, 2.395, 9.305], [11.594, 6.525, 1.221], [2.948, 6.671, 7.043], [2.192, 3.117, 2.965], [9.138, 9.587, 7.72], [0.937, 8.016, 7.981], [5.705, 3.832, 8.253], [0.04, 6.886, 14.503], [5.306, 9.335, 8.076], [7.293, 3.058, 2.739], [12.046, 9.522, 6.361], [7.224, 3.813, 6.317], [3.873, 8.747, 6.11], [12.691, 5.722, 5.313], [7.018, 13.77, 11.395], [7.852, 13.132, 13.662], [1.718, 9.956, 6.578], [3.693, 2.949, 4.974], [12.445, 0.293, 10.245], [1.89, 7.935, 0.96], [9.614, 10.819, 1.869], [1.091, 2.338, 10.951], [6.826, 5.699, 9.473], [3.675, 4.692, 1.746], [13.489, 5.137, 7.581], [2.898, 1.001, 1.806], [9.515, 14.591, 3.146], [7.153, 1.298, 5.811]], "Te": [[6.021, 14.236, 0.401], [0.987, 14.126, 2.617], [9.14, 12.661, 10.305], [10.114, 1.082, 11.411], [8.2, 10.062, 10.158], [8.887, 11.762, 6.171], [6.438, 0.215, 8.11], [11.565, 9.511, 3.089], [6.904, 10.707, 14.069], [10.202, 1.408, 5.076], [0.803, 3.856, 6.656], [6.174, 12.014, 5.831], [5.223, 12.035, 10.604], [0.013, 6.076, 10.994], [3.528, 7.491, 13.771], [11.984, 14.164, 2.388], [0.084, 12.947, 14.164], [13.477, 0.511, 13.475], [11.068, 12.453, 0.43], [5.521, 4.869, 4.606], [10.242, 6.288, 6.097], [7.202, 8.035, 6.866], [11.9, 3.037, 7.846], [7.636, 6.576, 12.855], [5.123, 0.897, 4.156], [0.233, 13.353, 10.163], [13.936, 8.079, 5.209], [8.654, 1.333, 1.108], [2.648, 4.49, 14.137], [3.847, 11.095, 2.881], [9.389, 9.49, 14.426], [0.785, 10.315, 1.1], [13.782, 3.536, 11.776], [0.336, 1.461, 8.345], [0.028, 0.176, 5.083], [2.814, 13.446, 6.599], [1.917, 8.866, 10.302], [13.158, 10.083, 8.73], [10.526, 4.357, 9.922], [1.757, 6.002, 4.785], [4.799, 7.416, 9.854], [12.484, 11.608, 4.757], [3.847, 12.6, 14.475], [13.445, 9.13, 14.269], [11.707, 13.927, 8.013], [11.493, 2.641, 0.746], [12.076, 7.375, 12.129], [2.169, 1.524, 14.179], [2.46, 11.339, 8.653], [8.518, 5.38, 2.295], [3.15, 0.801, 8.192], [5.597, 3.256, 0.735], [12.889, 2.071, 4.424], [2.401, 4.489, 10.418], [7.054, 8.964, 3.334], [6.324, 2.447, 11.699], [14.193, 3.543, 1.066], [9.252, 4.416, 13.457], [14.237, 11.301, 11.983], [10.751, 6.912, 8.751], [5.784, 7.849, 0.783], [3.549, 13.804, 11.97]]}}, "run_times": ["melt and quench on a learned NEP in LAMMPS, and an anneal on PET-MAD-S 1.6, 6 runs (98 to 102 atoms): 731 to 1,128 s each on 4 vCPUs (AMD EPYC, Intel Xeon).", "r²SCAN+rVV10 relaxation in VASP, 6 runs (98 to 102 atoms): 862 to 3,211 s each on 16 vCPUs (AMD EPYC, Intel Xeon).", "r²SCAN response to a field in VASP, 2 runs (98 to 102 atoms): 2,784 to 3,278 s each on 16 vCPUs (AMD EPYC, Intel Xeon).", "r²SCAN+rVV10 force constants in VASP, 2 runs (98 to 102 atoms): 798 to 1,027 s each on 16 vCPUs (AMD EPYC).", "r²SCAN+rVV10 elastic constants in VASP, 6 runs (98 to 102 atoms): 836 to 1,924 s each on 16 vCPUs (AMD EPYC, Intel Xeon).", "HSE06 levels in VASP, 4 runs (98 to 102 atoms): 221 to 502 s each on 16 vCPUs (AMD EPYC).", "r²SCAN optical spectrum in VASP, 4 runs (98 to 102 atoms): 489 to 907 s each on 16 vCPUs (AMD EPYC, Intel Xeon).", "r²SCAN response to a field in VASP, with no result, 2 runs: 191 to 6,419 s each on 16 vCPUs (AMD EPYC)."]}